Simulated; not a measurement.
{"material": "amorphous SiO₂/largely crystalline HfO₂ with an oxide layer of 75% Pm and 25% Sn", "family": "dipole layers between amorphous silica and largely crystalline hafnia", "design": {"dopant": "Sn", "codopant": "Pm", "share": 75}, "added_cations_1e14_per_cm2": {"Pm": 5.44, "Sn": 1.81}, "method": "Learned potentials made this structure. NEP89 quenched the two films, and PET-MAD relaxed them, and then, with every mass set to 25 u, melted the middle of the stack at 5000 K, held it at 3200 K for 4.5 ps, cooled it to 1400 K in 9 ps and then to 100 K, and relaxed it. r²SCAN in our DFT code at 500 eV (PAW, Γ point, dipole correction) then relaxed it for up to 12 steps, towards 0.12 eV/Å. Atoms tagged 0 stayed where the potentials put them, and those tagged 2 moved as one body. The undoped stacks' and crystalline oxides' values were calculated beforehand in our DFT code, with the same PAW files. A threshold shift is the vacuum step of a blank, which is the same stack with a layer of HfO₂, less this stack's. The learned potential is poor for open 4f shells, so it melted La in place of Pm, and only the DFT relaxation tells the two apart. There Pm is trivalent, with its 4f electrons held in the core, so their levels are left out of the gap.", "check_against_measurements": "This method missed its check: for six elements, differences between mean shifts were 0.32 V off, where 0.25 was allowed and predicting no change gives 0.44. That supports a large change's direction, and not its size. The other quantities are unchecked. No measured shift was compared for Pm. No measured shift was compared for Sn.", "limits": "There is no silicon channel, gate metal or fixed charge, and the layer was put at the interface by hand. The potentials have no explicit long-range electrostatics. PET-MAD's energies favour large dipoles more than r²SCAN's do, so it probably exaggerates differences between layers. The slab's free faces can set its gap. The melt's height is fixed by an assumed volume for each oxide, which the added thickness mostly repeats.", "note": "This is one small glass. Its step scatters from glass to glass by 0.6 to 1.2 V, depending on the layer, so only the mean of many is a prediction. A state's shares are as our DFT code divides it among the atoms, and another division would give other shares.", "caution": "Some of these results are doubtful; see the notes after them.", "zero_of_the_shifts": "The blank only adds HfO₂ to HfO₂, which should shift nothing, yet its vacuum step lies 0.26 ± 0.05 V from that of the stack with no layer, for an unknown cause. So the zero of these shifts is unsure by about that much, and those from the blank were mostly more negative than the measured ones.", "threshold_shift_of_all_cells_V": {"mean": -0.425, "standard_error": 0.08, "cells": 123, "mean_from_the_stack_with_no_layer": -0.168}, "r2SCAN": {"vacuum_step_hafnia_less_silica_eV": -1.163, "slab_gap_eV": 3.583, "highest_filled_state_shares": {"Si": 0.0, "O": 0.96, "Hf": 0.02, "Pm": 0.01, "Sn": 0.01}, "lowest_empty_state_shares": {"Si": 0.05, "O": 0.59, "Hf": 0.1, "Pm": 0.07, "Sn": 0.2}, "threshold_shift_V": -0.078, "largest_force_left_eV_per_angstrom": 0.107, "dopants": {"Pm": {"effective_coordination_number": 5.41, "oxygen_bond_angstrom": 2.378, "share_of_its_oxygens_on_Si": 0.41, "share_of_its_oxygens_on_Hf": 0.72}, "Sn": {"effective_coordination_number": 5.12, "oxygen_bond_angstrom": 2.039, "share_of_its_oxygens_on_Si": 0.36, "share_of_its_oxygens_on_Hf": 0.73}}, "Si_O_Si_bridges": 40, "oxygens_on_one_Si": 16, "O_O_bonds": 0}, "structure_from_the_learned_potentials": {"cell_angstrom": [10.5, 10.5, 29.0], "elements": "Si Si O O O O Si Si O Si Si Si O O Si O O O O O Si Si Si O Si Si O O Si Si O Si O O O O O Si Si O O O O O O O O O O O Si O Si O O O Si O O O Si O O O O O O O O Si Si O O O O O Hf Hf Hf O O O Hf O O O O O Hf O Hf O Hf O O O O Hf O O Hf O Hf Hf Hf O O Hf Hf O Hf O O O O O Hf O O O O O Hf Hf Hf O Hf O Hf O O O O O O Hf O O O O O Hf O Hf O O O O O O O Pm O Pm O Pm Pm Pm Sn O Pm O Sn O O", "tags": "111011101000100000101010100111110001000011100110010010100101111001100101112111111212122221212121122212221112112222121112212121122211112222221121111111111111111111111", "positions_angstrom": [[2.424, 8.43, 14.893], [8.142, 1.041, 9.056], [2.043, 5.759, 9.437], [2.651, 1.291, 7.034], [0.645, 2.065, 11.83], [7.631, 9.149, 12.454], [2.693, 8.179, 12.102], [8.625, 1.405, 5.924], [6.15, 6.971, 11.835], [2.862, 2.906, 6.964], [1.826, 6.92, 8.317], [10.411, 3.842, 5.875], [4.396, 1.973, 15.587], [6.499, 3.457, 7.198], [7.624, 4.631, 7.242], [4.256, 3.054, 6.043], [7.015, 5.874, 6.418], [8.949, 10.359, 5.502], [3.556, 6.828, 12.193], [7.37, 8.236, 5.376], [2.132, 1.768, 11.15], [3.783, 0.12, 7.071], [3.04, 4.5, 9.749], [3.461, 9.398, 6.04], [7.586, 7.781, 11.595], [7.291, 8.768, 8.582], [8.755, 1.414, 7.568], [9.242, 3.22, 12.889], [7.642, 3.702, 12.93], [8.055, 3.881, 10.013], [3.251, 1.42, 12.219], [3.343, 3.033, 16.231], [2.096, 7.242, 5.171], [6.136, 8.044, 7.692], [7.091, 1.838, 5.438], [0.738, 4.82, 12.247], [9.135, 4.276, 6.787], [0.604, 6.722, 5.658], [6.324, 7.329, 6.229], [3.176, 3.6, 8.423], [1.895, 2.242, 16.406], [8.763, 6.836, 12.281], [7.446, 2.433, 9.601], [7.843, 4.937, 8.805], [9.776, 2.42, 5.292], [7.63, 8.017, 9.984], [1.596, 8.442, 8.973], [1.421, 3.504, 6.458], [3.222, 7.095, 7.494], [9.66, 3.756, 10.345], [3.409, 7.758, 6.016], [8.639, 8.682, 7.623], [4.855, 5.947, 11.796], [4.869, 7.239, 5.507], [3.261, 9.052, 10.889], [10.0, 7.893, 5.393], [8.78, 8.806, 5.975], [1.898, 0.592, 10.023], [7.026, 10.352, 8.83], [5.101, 4.951, 13.021], [10.412, 3.539, 11.766], [1.124, 7.804, 11.926], [2.451, 3.339, 10.723], [5.224, 0.85, 6.847], [3.758, 9.966, 8.532], [3.342, 4.423, 15.396], [4.411, 5.114, 10.428], [0.204, 5.249, 5.038], [0.657, 6.54, 7.276], [2.56, 9.647, 9.569], [5.748, 2.313, 6.326], [9.064, 0.596, 10.306], [1.719, 6.569, 17.064], [6.104, 2.09, 20.199], [7.769, 2.38, 23.957], [1.036, 0.59, 18.346], [3.692, 6.01, 16.937], [4.701, 4.162, 19.768], [5.294, 7.78, 19.702], [9.663, 9.109, 16.29], [10.065, 1.348, 15.013], [2.519, 5.885, 23.95], [9.238, 7.682, 20.004], [10.211, 2.383, 23.9], [5.761, 5.879, 16.71], [7.771, 5.879, 23.952], [2.513, 9.384, 23.954], [10.165, 7.636, 21.943], [8.916, 7.632, 23.53], [8.676, 9.594, 19.61], [6.329, 9.38, 22.429], [3.723, 5.838, 19.117], [8.917, 0.629, 23.532], [6.197, 3.894, 18.472], [7.442, 4.127, 22.14], [6.532, 0.455, 17.873], [0.865, 2.353, 20.31], [3.663, 0.631, 23.53], [4.915, 0.63, 21.945], [7.444, 0.628, 22.144], [2.14, 2.307, 18.655], [4.916, 7.629, 21.943], [3.663, 7.633, 23.527], [3.665, 4.132, 23.531], [7.428, 2.217, 18.552], [4.349, 7.947, 17.905], [3.655, 9.214, 20.078], [1.08, 5.885, 22.424], [7.915, 9.462, 17.563], [10.25, 7.651, 18.371], [6.329, 5.879, 22.428], [7.443, 7.631, 22.142], [4.915, 4.13, 21.947], [10.166, 0.631, 21.944], [0.952, 7.772, 14.625], [10.212, 5.884, 23.897], [10.385, 7.137, 16.366], [7.513, 4.61, 14.23], [0.68, 3.776, 18.158], [2.193, 7.635, 22.135], [2.194, 0.634, 22.138], [3.745, 0.844, 18.212], [6.328, 2.377, 22.43], [7.363, 5.568, 18.055], [1.077, 9.385, 22.424], [8.874, 2.364, 19.893], [10.079, 0.575, 19.782], [10.207, 9.385, 23.899], [1.08, 2.383, 22.426], [2.518, 2.384, 23.955], [6.126, 9.503, 20.332], [9.104, 0.8, 17.692], [0.626, 9.321, 20.372], [6.036, 5.882, 20.261], [4.954, 9.38, 23.897], [8.916, 4.128, 23.527], [4.96, 2.38, 23.903], [4.962, 5.884, 23.903], [7.764, 9.38, 23.962], [2.194, 4.133, 22.14], [0.8, 5.848, 20.335], [10.149, 4.18, 19.801], [10.166, 4.129, 21.941], [0.346, 0.266, 16.42], [7.281, 7.685, 18.705], [7.368, 4.333, 11.426], [2.917, 9.043, 13.468], [8.443, 3.769, 17.534], [3.666, 7.505, 15.398], [6.902, 2.239, 13.003], [6.709, 8.902, 16.063], [2.046, 7.763, 19.277], [3.586, 3.67, 17.751], [4.579, 2.796, 13.394], [8.725, 5.662, 19.636], [10.067, 3.573, 15.888], [6.666, 6.707, 14.81], [8.773, 0.622, 12.507], [4.664, 0.532, 19.953], [3.52, 2.537, 20.138], [4.645, 10.043, 16.536], [2.116, 9.652, 15.945], [0.102, 6.526, 13.037], [8.484, 6.389, 16.554], [10.248, 5.653, 14.812]]}, "structure_after_r2SCAN": {"cell_angstrom": [10.5, 10.5, 29.0], "elements": "Si Si O O O O Si Si O Si Si Si O O Si O O O O O Si Si Si O Si Si O O Si Si O Si O O O O O Si Si O O O O O O O O O O O Si O Si O O O Si O O O Si O O O O O O O O Si Si O O O O O Hf Hf Hf O O O Hf O O O O O Hf O Hf O Hf O O O O Hf O O Hf O Hf Hf Hf O O Hf Hf O Hf O O O O O Hf O O O O O Hf Hf Hf O Hf O Hf O O O O O O Hf O O O O O Hf O Hf O O O O O O O Pm O Pm O Pm Pm Pm Sn O Pm O Sn O O", "tags": "111011101000100000101010100111110001000011100110010010100101111001100101112111111212122221212121122212221112112222121112212121122211112222221121111111111111111111111", "positions_angstrom": [[1.589, 8.236, 14.61], [8.123, 1.043, 9.047], [1.975, 5.756, 9.429], [2.651, 1.291, 7.034], [0.53, 1.868, 11.856], [7.333, 9.024, 12.402], [2.304, 7.978, 11.939], [8.625, 1.405, 5.924], [5.851, 6.879, 11.77], [2.862, 2.906, 6.964], [1.826, 6.92, 8.317], [10.411, 3.842, 5.875], [3.687, 1.562, 15.382], [6.499, 3.457, 7.198], [7.624, 4.631, 7.242], [4.256, 3.054, 6.043], [7.015, 5.874, 6.418], [8.949, 10.359, 5.502], [3.27, 6.721, 12.208], [7.37, 8.236, 5.376], [2.005, 1.715, 11.122], [3.783, 0.12, 7.071], [2.859, 4.426, 9.749], [3.461, 9.398, 6.04], [7.296, 7.669, 11.552], [7.291, 8.768, 8.582], [8.755, 1.414, 7.568], [8.993, 2.957, 12.775], [7.39, 3.4, 12.778], [7.948, 3.82, 9.971], [3.194, 1.521, 12.153], [2.551, 2.612, 15.932], [2.096, 7.242, 5.171], [6.136, 8.044, 7.692], [7.091, 1.838, 5.438], [0.539, 4.57, 12.257], [9.135, 4.276, 6.787], [0.604, 6.722, 5.658], [6.324, 7.329, 6.229], [3.176, 3.6, 8.423], [1.083, 1.868, 16.021], [8.372, 6.642, 12.264], [7.328, 2.402, 9.517], [7.843, 4.937, 8.805], [9.776, 2.42, 5.292], [7.506, 7.944, 9.964], [1.545, 8.458, 8.874], [1.421, 3.504, 6.458], [3.222, 7.095, 7.494], [9.535, 3.628, 10.314], [3.409, 7.758, 6.016], [8.639, 8.682, 7.623], [4.569, 5.855, 11.821], [4.869, 7.239, 5.507], [3.066, 8.882, 10.85], [10.0, 7.893, 5.393], [8.78, 8.806, 5.975], [1.86, 0.536, 9.998], [7.026, 10.352, 8.83], [4.851, 4.912, 13.093], [10.245, 3.288, 11.729], [0.807, 7.436, 11.663], [2.091, 3.269, 10.575], [5.224, 0.85, 6.847], [3.758, 9.966, 8.532], [2.747, 4.003, 15.105], [4.211, 4.946, 10.511], [0.204, 5.249, 5.038], [0.657, 6.54, 7.276], [2.52, 9.616, 9.524], [5.748, 2.313, 6.326], [9.017, 0.62, 10.303], [0.965, 6.233, 16.791], [5.106, 1.513, 19.793], [6.765, 1.766, 23.57], [0.106, 0.089, 17.982], [2.968, 5.771, 16.526], [3.778, 3.592, 19.341], [4.346, 7.186, 19.299], [8.809, 8.639, 16.022], [9.178, 0.993, 14.718], [1.515, 5.271, 23.564], [8.255, 7.176, 19.648], [9.206, 1.769, 23.513], [5.021, 5.431, 16.313], [6.767, 5.265, 23.565], [1.508, 8.77, 23.568], [9.16, 7.022, 21.556], [7.911, 7.018, 23.143], [7.708, 9.088, 19.23], [5.324, 8.766, 22.043], [2.918, 5.468, 18.694], [7.912, 0.015, 23.145], [5.303, 3.337, 18.067], [6.438, 3.513, 21.754], [5.599, -0.089, 17.47], [-0.105, 1.783, 19.919], [2.658, 0.017, 23.143], [3.911, 0.016, 21.558], [6.44, 0.014, 21.757], [1.229, 1.788, 18.285], [3.911, 7.015, 21.556], [2.659, 7.019, 23.14], [2.661, 3.518, 23.145], [6.502, 1.658, 18.211], [3.638, 7.567, 17.449], [2.676, 8.558, 19.681], [0.075, 5.271, 22.037], [6.992, 8.95, 17.204], [9.38, 7.072, 18.089], [5.325, 5.265, 22.042], [6.439, 7.018, 21.755], [3.911, 3.517, 21.56], [9.162, 0.017, 21.557], [0.12, 7.592, 14.332], [9.208, 5.27, 23.51], [9.626, 6.709, 16.102], [7.157, 4.082, 14.202], [-0.216, 3.266, 17.785], [1.189, 7.022, 21.749], [1.19, 0.021, 21.752], [2.818, 0.278, 17.836], [5.324, 1.763, 22.043], [6.499, 5.013, 17.748], [0.072, 8.771, 22.038], [7.897, 1.769, 19.588], [9.15, 0.016, 19.422], [9.203, 8.771, 23.513], [0.075, 1.77, 22.04], [1.514, 1.77, 23.569], [5.15, 8.93, 19.946], [8.156, 0.304, 17.349], [-0.353, 8.717, 19.986], [5.12, 5.272, 19.866], [3.95, 8.766, 23.511], [7.912, 3.515, 23.141], [3.956, 1.766, 23.517], [3.957, 5.27, 23.516], [6.76, 8.767, 23.576], [1.19, 3.52, 21.754], [-0.078, 5.188, 19.962], [9.158, 3.589, 19.396], [9.161, 3.516, 21.555], [-0.585, -0.166, 16.106], [6.4, 7.134, 18.346], [7.196, 4.222, 11.374], [2.198, 8.93, 13.274], [7.647, 3.261, 17.343], [2.774, 7.241, 15.069], [6.59, 1.982, 12.747], [5.868, 8.381, 15.66], [1.057, 7.044, 19.039], [2.706, 3.159, 17.492], [4.404, 2.692, 13.526], [7.807, 5.142, 19.353], [9.218, 3.237, 15.604], [6.204, 6.271, 14.59], [8.401, 0.452, 12.446], [3.673, -0.102, 19.571], [2.556, 1.992, 19.784], [3.814, 9.594, 16.163], [1.273, 9.392, 15.693], [-0.286, 6.238, 12.845], [7.778, 5.821, 16.296], [9.745, 5.265, 14.606]]}, "notes_on_the_results": {"known_limit": "Where our DFT code holds a lanthanide's 4f shell in the core, it uses pslibrary's PAW files with an added f projector. That projector was set by agreement with VASP, so a repeat in VASP isn't wholly independent. "}, "run_times": ["melt and quench of 2 cells with the learned potential PET-MAD, 64 runs (165 atoms): 2,199 to 6,314 s each on 4 vCPUs (AMD EPYC, Intel Xeon).", "r²SCAN relaxation in our DFT code, 126 runs (165 atoms): 157 to 1,215 s each on 16 vCPUs (AMD EPYC, Intel Xeon).", "HSE06 single point in our DFT code, 4 runs (165 atoms): 413 to 1,012 s each on 16 vCPUs (AMD EPYC, Intel Xeon)."]}